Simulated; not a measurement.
{"formula": "FeCr2O4", "space_group": "Fd-3m", "property": "relaxed structure and ground state", "method": {"name": "rVV10", "program": "VASP 6.6.1", "in_general": "The crystal is relaxed with density functional theory in VASP, a plane-wave PAW code, using rVV10, a nonlocal van der Waals functional, with spin. DFT starts from a learned potential's guess (PET-MAD or PET-OMat) where that lies near the starting structure, and from the starting structure too where the guess goes far. A few collinear magnetic orders are tried wherever a moment survives, and the relaxation keeps the starting symmetry unless such an order lowers it. All this is at 0 K, for perfectly ordered crystals, without zero-point energy, spin–orbit coupling or a Hubbard U. VASP gives the energies, forces and stresses, and our own optimiser moves the atoms and the cell, with the stress corrected for the finite cutoff.", "caveats": ["This functional's exchange is a GGA's, which makes a magnetic insulator's gap far too narrow, or closes it. In our test rev-vdW-DF2 gave NiCl₂ 1.0 eV, where HSE06 gave 4.2.", "The ground state's runs didn't search the filling of the open d or f shell, so a state of lower energy, perhaps with a gap, may have been missed."]}, "notes": ["This functional's exchange is a GGA's, which makes a magnetic insulator's gap far too narrow, or closes it. In our test rev-vdW-DF2 gave NiCl₂ 1.0 eV, where HSE06 gave 4.2."], "structure": {"origin_choice": 2, "cell": {"a": 8.414}, "sites": [["Fe", "8a", 0.125, 0.125, 0.125], ["Cr", "16d", 0.5, 0.5, 0.5], ["O", "32e", 0.2609, 0.2609, 0.2609]], "relaxed_in": "rVV10", "starting_structure": "a measured one from the Crystallography Open Database", "before_relaxation": {"space_group": "Fd-3m", "origin_choice": 2, "cell": {"a": 8.376}, "sites": [["Fe", "8a", 0.125, 0.125, 0.125], ["Cr", "16d", 0.5, 0.5, 0.5], ["O", "32e", 0.2627, 0.2627, 0.2627]]}}, "values": {"volume_Å3_per_atom": 10.64, "density_g_per_cm3": 4.99, "formation_energy_eV_per_atom": -1.879, "band_gap_eV": 0.0, "magnetic_order": "ferrimagnetic", "net_spin_moment_μB_per_formula_unit": 1.0, "largest_atomic_spin_moment_μB": 3.07}, "measured": ["Measured at an unlisted temperature: a = 8.376 Å (Lenaz et al., Physics and Chemistry of Minerals, 2004; COD 9007325). The relaxed volume is 1.4% larger. In the measured cell, the relaxed fractional coordinates put every atom within 0.03 Å of its measured place."], "notes_on_the_results": {"notes": ["Relaxed FeCr₂O₄: space group Fd-3m, 14 atoms in the primitive cell, 10.64 Å³ per atom, 4.99 g/cm³", "Neighbours: Fe has 4 O at 1.98 Å [FeO₄ tetrahedron]. Cr has 6 O at 2.02 Å [CrO₆ octahedron, angles 85 to 95°]. O has 1 Fe at 1.98 Å and 3 Cr at 2.02 Å. The shortest Cr–Cr distance is 2.97 Å, Fe–Cr 3.49 Å and Fe–Fe 3.64 Å.", "Formation energy: −1.879 eV per atom, from ferromagnetic bcc Fe (space group Im-3m), antiferromagnetic bcc Cr (space group Im-3m) and O₂ molecules.", "Magnetism: ferrimagnetic, with a net moment of 1.00 μB per formula unit (μ₀M = 0.157 T). Spins are opposed in half of the Cr–Cr pairs at 2.97 Å and in 3/4 of the Cr–Fe pairs at 3.49 Å. The moments within atomic spheres, whose radii are about 0.4 of each atom's shortest bond and so grow with it, are Fe 3.07; Cr 2.32 and −2.31; O 0.05 μB.", "This is the lowest state found from 19 collinear starts. On the structure relaxed from parallel spins, rougher runs with fewer k-points give the states these energies in meV per Fe or Cr atom, by the share of pairs that are opposed: Cr opposed to Fe (none of Cr–Cr at 2.99 Å, all of Cr–Fe at 3.51 Å and none of Fe–Fe at 3.67 Å), −122; this order (half of Cr–Cr at 2.99 Å, 3/4 of Cr–Fe at 3.51 Å and none of Fe–Fe at 3.67 Å), −121; 2/3 of Cr–Cr at 2.99 Å, half of Cr–Fe at 3.51 Å and half of Fe–Fe at 3.67 Å, −105; parallel, 0. With each relaxed and with the full k-points, this state lies 131 meV per Fe or Cr atom below parallel spins. The order that is lowest in the list ends 5.3 meV per Fe or Cr atom above this one. The list leaves out further states, from −100 up.", "The Fe ions lie on a symmetry axis with their d level partly filled. Uniform strains that split it led to no clearly lower state, but no run started from a Jahn–Teller distortion that alternates from ion to ion. So rVV10 could have missed a gap that needs such a distortion, or an order of the orbitals or charges.", "This order strains the crystal by up to 1.4% and shifts atoms by up to 0.01 Å, which is averaged out in the structure above.", "Band gap (rVV10): none, so it is a metal. The density of states at the Fermi level, averaged over about 0.1 eV, is 0.90 per eV per atom. Its spin polarisation is 100%, in favour of the minority spin. It is a half-metal: the majority spin has a gap of 1.60 eV, with the Fermi level 0.97 eV above the gap's lower edge."]}, "run_times": {"this_calculation": ["VASP, rVV10 single point, 30 runs (14 atoms): from 51 s (3×3×3 k-mesh, spin-polarised, light settings) to 17 min (5×5×5 k-mesh, spin-polarised, light settings) on 16 vCPUs, summing to 2.0 h.", "VASP, rVV10 single point, 2 runs (28 atoms, spin-polarised, light settings): 4.1 min (64 k-points) and 5.9 min (54 k-points) on 32 vCPUs.", "The learned potential PET-OMat, finite-difference Hessian to precondition DFT's relaxation, 4 runs: from 10 s (14 atoms) to 15 s (28 atoms) on 4 vCPUs (AMD EPYC), summing to 48 s.", "VASP, rVV10 relaxation, 3 runs (14 atoms, 5×5×5 k-mesh, spin-polarised): from 5.0 min (3 steps) to 11 min (5 steps) on 16 vCPUs, summing to 23 min.", "VASP, rVV10 relaxation (28 atoms, 64 k-points, spin-polarised, 4 steps): 1.9 h on 32 vCPUs (AMD EPYC).", "VASP, rVV10 single point with band energies (14 atoms, 7×7×7 k-mesh, bands at 136 k-points, spin-polarised): 37 min on 16 vCPUs (AMD EPYC).", "Together these used 113 vCPU-hours."]}}